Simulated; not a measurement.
{"formula": "TiTaSe", "space_group": "P4/nmm", "property": "relaxed structure and formation energy", "method": {"name": "r²SCAN+rVV10", "program": "dft", "known_error": "On layered crystals in our tests, it missed measured formation enthalpies by 0.08 eV per atom and volumes by 1.9% on average. Its competing phases and elements may have used one too. Put on one zero, their energies agreed within 0.13 meV per atom in nine of ten, but about one magnetic run in fifty ended in another state."}, "notes": ["A learned potential took the relaxation's first steps, and DFT finished it. No distortion of lower symmetry was looked for, except any that an order of spins or orbitals brings, so the crystal may be unstable against one.", "The values with spin–orbit coupling rest on a further run, with no atom moved. All the others leave it out.", "The hull is built from a list of measured and predicted phases of these elements, in the same method. Most of those were relaxed by a learned potential and then loosely by DFT, which in a few left the potential's cell as it was.", "In our tests the cohesive energies of 22 transition metals missed by 0.4 eV per atom on average, and a compound carries its elements' errors in proportion.", "The states at the Fermi level are averaged over about 0.1 eV.", "The formation energy is relative to ω-Ti (lower in r²SCAN+rVV10 than its usual form), bcc Ta and trigonal Se.", "Our list of phases has no other structure of this formula, so none was compared."], "values": {"formation_energy_eV_per_atom": -0.861, "energy_above_hull_meV_per_atom": 20, "cohesive_energy_eV_per_atom": 6.18, "band_gap_eV": 0.0, "states_at_fermi_level_per_eV_per_atom": 0.55, "unenhanced_sommerfeld_coefficient_mJ_per_K2_per_mol_of_atoms": 1.3, "density_g_per_cm3": 9.21, "volume_Å3_per_atom": 18.5, "magnetic_order": "none", "formation_energy_with_spin_orbit_eV_per_atom": -0.861, "band_gap_with_spin_orbit_eV": 0.0, "states_at_fermi_level_with_spin_orbit_per_eV_per_atom": 0.53, "dimensions_of_bonding": 2, "is_polar": false, "nearest_neighbours_Å": {"Ti–Se": 2.59, "Ta–Se": 2.74}, "neighbours": {"Ti": "4 Se at 2.59 Å, 5 Ta (4 at 2.92 and 1 at 3.22 Å) and 4 Ti at 3.35 Å", "Ta": "1 Se at 2.74 Å, 8 Ta (4 at 2.82 and 4 at 3.35 Å) and 5 Ti (4 at 2.92 and 1 at 3.22 Å)", "Se": "4 Ti at 2.59 Å and 1 Ta at 2.74 Å"}, "lowest_mixture_of_other_formulas": [{"formula": "TiSe", "space_group": "P-6m2", "share_of_atoms": 0.667, "formation_energy_eV_per_atom": -1.32, "structure_is_by_analogy": true}, {"formula": "Ta", "space_group": "P-42_1m", "share_of_atoms": 0.333, "formation_energy_eV_per_atom": -0.005, "lies_below_the_elements_reference": true, "structure_is_from": "the Materials Project"}], "energy_above_that_mixture_meV_per_atom": 20}, "structure": {"origin_choice": 2, "cell": {"a": 3.352, "c": 9.88}, "sites": [["Ti", "2c", 0.25, 0.25, 0.2489], ["Ta", "2c", 0.25, 0.25, 0.923], ["Se", "2c", 0.25, 0.25, 0.6454]], "relaxed_in": "r²SCAN+rVV10", "before_relaxation": {"source": "a calculated one from the Alexandria database", "space_group": "P4/nmm", "origin_choice": 2, "cell": {"a": 3.366, "c": 10.26}, "sites": [["Ti", "2c", 0.25, 0.25, 0.2401], ["Ta", "2c", 0.25, 0.25, 0.925], ["Se", "2c", 0.25, 0.25, 0.6546]]}}, "notes_on_the_results": {"notes": ["Through its 4 Se, Ti shares edges with 4 Ti, and corners with 4 Ti (Ti–Se–Ti 132°). That count leaves out Ta.", "The strongest bonds, judged by their lengths, form layers, and the shortest contact between those is Se–Se at 3.72 Å.", "No lower state came from starting with parallel or opposed spins. The first, coarse run had moments, which died in the relaxation."]}, "run_times": {"relaxation_and_ground_state": ["The learned potential PET-MAD, first guess at the structure, which DFT may not use (6 atoms): 18 s on 4 vCPUs (Intel Xeon).", "r²SCAN+rVV10 single point, 8 runs: from 7 s (6 atoms, 288 k-points, light settings) to 27 s (12 atoms, 144 k-points, spin-polarised, light settings) on 4 vCPUs (AMD EPYC), summing to 2.2 min.", "r²SCAN+rVV10 single point, 2 runs (12 atoms, 144 k-points, spin-polarised, light settings): 10 to 14 s each on 16 vCPUs (AMD EPYC).", "r²SCAN+rVV10 relaxation, 3 runs (6 atoms, 7 steps): from 11 s (768 k-points) to 24 s (324 k-points, spin-polarised) on 16 vCPUs, summing to 52 s.", "r²SCAN+rVV10 single point with band energies (6 atoms, 392 k-points, bands at 205 k-points): 7 s on 16 vCPUs (AMD EPYC).", "r²SCAN+rVV10 single point with density of states (6 atoms, 144 k-points, 1,152-point k-mesh for the density of states): 14 s on 4 vCPUs (AMD EPYC).", "r²SCAN+rVV10+SOC single point with density of states (6 atoms, 144 k-points, 1,152-point k-mesh for the density of states): 12 s on 16 vCPUs (AMD EPYC).", "Together these used 36 vCPU-minutes."]}}